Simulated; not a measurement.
{"formula": "Cs2Hg3S4", "space_group": "Ibam", "property": "dielectric response", "method": {"name": "r²SCAN perturbation theory for the field, and r²SCAN+rVV10 finite displacements for the vibrations, at 0 K", "program": "dft", "known_error": "In our tests against measurements, in r²SCAN, electronic permittivities of main-group and closed-shell compounds were typically 4% too high (65 crystals), and static ones under 20 were 4% off (85, mostly measured at room temperature)."}, "notes": ["The indices and the reflectance, at normal incidence, hold well below the gap and above the vibrations, and the polarisability is by Clausius and Mossotti's relation. A single permittivity is a mean over directions, and the single index and the reflectance follow from the mean electronic permittivity. The principal indices are listed lowest first, and the birefringence is their spread.", "Tensors have x along a and y in the plane of a and b, and a Born tensor is that of the atom at its site's listed position, with a row for each direction of the field. An element's sites are numbered in the structure's order.", "The listed frequencies are harmonic, at Γ and transverse, with each degenerate set given once. Stability away from Γ wasn't calculated.", "The values leave out spin–orbit coupling.", "The remaining notes are on the crystal's structure and ground state.", "The gap in r²SCAN+rVV10 is typically 20 to 30% too narrow, by our tests."], "structure": {"cell": {"a": 6.252, "b": 11.627, "c": 14.379}, "sites": [["Cs", "8j", 0.2407, 0.3799, 0], ["Hg", "4a", 0, 0, 0.25], ["Hg", "8g", 0, 0.3431, 0.25], ["S", "16k", 0.2215, 0.1326, 0.1414]], "relaxed_in": "r²SCAN+rVV10", "starting_structure": "a measured one from the Crystallography Open Database"}, "values": {"static_permittivity": 15.6, "electronic_permittivity": 5.0, "ionic_permittivity": 10.6, "refractive_index": 2.24, "principal_refractive_indices": [2.107, 2.229, 2.362], "birefringence": 0.255, "reflectance_below_the_gap": 0.146, "electronic_polarisability_Å3_per_formula_unit": 35.6, "static_permittivity_tensor": [[14.1, 0, 0], [0, 23.7, 0], [0, 0, 9.09]], "electronic_permittivity_tensor": [[5.58, 0, 0], [0, 4.97, 0], [0, 0, 4.44]], "born_charges_e": [{"site": "Cs", "mean": 1.44, "tensor": [[1.26, -0.01, 0], [0, 1.31, 0], [0, 0, 1.77]]}, {"site": "Hg1", "mean": 2.22, "tensor": [[2.66, 0, 0], [0, 2.63, 0], [0, 0, 1.38]]}, {"site": "Hg2", "mean": 1.56, "tensor": [[2.16, 0, 0.96], [0, 1.63, 0], [0.54, 0, 0.91]]}, {"site": "S", "mean": -2.06, "tensor": [[-2.37, -0.25, -0.03], [-0.3, -2.12, -0.03], [-0.07, 0.06, -1.68]]}], "infrared_active_frequencies_cm-1": [34, 39, 43, 43, 44, 50, 60, 61, 73, 74, 93, 104, 104, 212, 216, 216, 313, 341, 346], "permittivity_that_each_adds": [3.57, 0.19, 0.51, 0.08, 0.05, 0.12, 0.0, 0.06, 0.84, 0.37, 1.23, 0.23, 2.31, 0.19, 0.36, 0.24, 0.01, 0.18, 0.09], "other_optical_frequencies_cm-1": [36, 37, 38, 39, 41, 42, 44, 49, 50, 52, 57, 63, 66, 66, 66, 76, 78, 117, 123, 129, 143, 144, 201, 209, 217, 243, 243, 313, 318, 323, 343, 355], "highest_polar_longitudinal_frequency_cm-1": 360}, "ground_state": {"method": "r²SCAN+rVV10", "program": "dft", "energy_above_hull_meV_per_atom": 0, "magnetic_order": "none"}, "notes_on_the_results": {"notes": ["Of the 10.6 that the ions add to the mean permittivity, 3.57 comes from the vibration at 34 cm⁻¹ (kinetic energy 48% Cs, 37% Hg and 15% S), 2.31 from that at 104 cm⁻¹ (73% S and 25% Cs) and 1.23 from that at 93 cm⁻¹ (89% S). The polar vibrations' mean frequency, weighted by what each adds and taken over inverse squares, is 50 cm⁻¹.", "The lowest optical vibration's kinetic energy is 48% Cs, 37% Hg and 15% S, and the highest one's 80% S and 20% Hg.", "The structure's symmetry forbids piezoelectricity."]}, "run_times": {"this_property": ["r²SCAN+rVV10 finite-difference Γ-point phonons with their ground state (18 atoms, 45 k-points): 2.4 min on 16 vCPUs (AMD EPYC).", "r²SCAN DFPT permittivity and Born charges with their ground state (18 atoms, 45 k-points, further k-points of its own for the field's response): 56 s on 16 vCPUs (Intel Xeon).", "Together these used 53 vCPU-minutes."]}}